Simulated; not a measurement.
{"formula": "ZnInAlS4", "space_group": "I-4", "property": "Pockels effect", "method": {"name": "r²SCAN perturbation theory for χ⁽²⁾, the Raman tensors, the Born charges and the vibrations at Γ, in a clamped cell at 0 K and at low optical frequency", "program": "The DFT code, with our own scripts for combining those by Veithen, Gonze and Ghosez's formula", "known_error": "In our tests on ten bulk crystals with gaps over 1.5 eV in r²SCAN, a main entry was typically 16% from the measured one and 0.6 to 1.3 times it, but three or four times off against films of AlN and GaN, and other entries were rougher."}, "notes": ["r is in Voigt's notation, with x, y and z along a, b and c. Symmetry gives the entries that aren't listed, and all change sign in the inverted crystal.", "Each largest value is over all polarisations of the light and directions of the field. The field's sense, which isn't given, is the one that makes r positive, and its parts' signs follow that.", "A field E changes the refractive index n by −n³rE/2.", "The remaining notes are on the crystal's structure and ground state.", "The gap in r²SCAN is typically 20 to 30% too narrow, by our tests."], "values": {"largest_r_pm_per_V": 2.61, "largest_n3r_pm_per_V": 30.2, "largest_n3r_over_the_permittivity_along_the_field_pm_per_V": 3.6, "of_the_largest_r": {"light_polarised": "at θ = 52° from z and φ = 42° from x", "field": "at θ = 61° from z and φ = 41° from x", "electrons_part_pm_per_V": 1.93, "ions_part_pm_per_V": 0.68, "clamped_permittivity_along_the_field": 8.42, "vibrations_that_give_most": [{"frequency_cm-1": 93, "part_pm_per_V": 0.49, "kinetic_energy": "39% on In, 35% on Zn and 27% on S"}, {"frequency_cm-1": 161, "part_pm_per_V": 0.27, "kinetic_energy": "54% on S, 22% on Al and 20% on Zn"}, {"frequency_cm-1": 139, "part_pm_per_V": 0.25, "kinetic_energy": "53% on Zn and 42% on S"}]}, "r_pm_per_V": {"r41": -2.33, "r63": -2.05, "r51": -0.28, "r13": -0.2}, "electrons_parts_pm_per_V": {"r41": -1.66, "r63": -1.62, "r51": -0.36, "r13": -0.35}, "ions_parts_pm_per_V": {"r41": -0.67, "r63": -0.43, "r51": 0.08, "r13": 0.16}, "refractive_indices_for_light_polarised": {"across c": 2.273, "along c": 2.243}}, "structure": {"cell": {"a": 5.389, "c": 10.817}, "sites": [["Zn", "2a", 0, 0, 0], ["In", "2c", 0, 0.5, 0.25], ["Al", "2d", 0, 0.5, 0.75], ["S", "8g", 0.2275, 0.2624, 0.6196]], "relaxed_in": "r²SCAN", "starting_structure": "a calculated one from the Alexandria database"}, "ground_state": {"method": "r²SCAN", "program": "dft", "energy_above_hull_meV_per_atom": 9, "magnetic_order": "none"}, "notes_on_the_results": {"notes": ["The electrons' response keeps r²SCAN's own gap, which is about 2.6 eV on its k-mesh, though a mesh can miss the band edges. The cell is clamped, as above its acoustic resonances, so the part that a piezoelectric strain adds is left out.", "The product n³r is largest for about the same light and field as r.", "The ratio of n³r to the clamped permittivity along the field is largest for about the same light and field as r."]}, "run_times": {"this_property": ["r²SCAN DFPT Raman tensors and χ⁽²⁾ with their ground state (7 atoms, 5×5×5 k-mesh, 6×6×6 k-mesh for the density and further k-points of its own for the field's response): 5.8 min on 16 vCPUs (Intel Xeon).", "r²SCAN DFPT Γ-point phonons, permittivity and Born charges with their ground state (7 atoms, 5×5×5 k-mesh, further k-points of its own for the field's response): 27 s on 16 vCPUs (Intel Xeon).", "Together these used 1.7 vCPU-hours."]}}